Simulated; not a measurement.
{"what": "Modifying a surface, as before an etch: added S, on bare Ir(100)", "coverage": "4 S atoms in the cell, which is 3.4 per nm², or 1/4 for each (1×1) cell of the unreconstructed face", "series": "The coverage changes, through 1, 4, 8, 12 and 16 in the cell.", "method": "Plane-wave PAW DFT in our DFT code, with a smooth cutoff centred on 570 eV, a Γ-centred 3×3 mesh, a dipole correction, and Gaussian smearing of 0.2 eV, extrapolated to zero. Slabs and gases were relaxed in r²SCAN+rVV10. RPBE and rev-vdW-DF2 are single points on the r²SCAN+rVV10 structures and lattice, and of those only rev-vdW-DF2 has dispersion. The cell keeps the untreated lattice, so a modified layer can be strained. Energies have no zero-point, thermal or spin–orbit terms, and none is a barrier. Each slab's energy had a search for lower electronic states, spin-polarised ones included. Each gas is the lowest of a few shapes, in each functional's own lowest spin, which needn't be the measured ground state.", "starting_surface": "Ir₈₀, over 117.6 Å². The slab was cut from the bulk crystal, with 5 atomic layers. The lowest 2 are held at the bulk's places. It lacks any reconstruction that needs a larger cell or another number of atoms, which the real clean face can have.", "search": "Basin hopping with short anneals, on the learned potentials PET-MAD-XS and PET-MAD-S (1.6), which have no spin, tried 8,499 structures, with the added atoms on the surface, in its bonds and beneath it. The lowest structures with other added elements were also tried here, first on a learned potential. The surface's own atoms could move, but none was added or lost. A structure didn't count if a molecule had come off, if two like added atoms had bonded, if one lay among the held atoms, or if it stood over 6 Å above the starting top. DFT calculated 12 of them and relaxed 3, with PET-MAD-S choosing the optimiser's steps. DFT ranked them without spin, apart from the few that had a search for lower states. The lowest in this cell needn't be the real surface's form, nor one that it can reach.", "known_errors": "This kind's check against measurements passed for structures, and missed for energies and levels. In r²SCAN+rVV10, 25 bond lengths of adatoms on metals, Si and Ge were off by a mean 1.3% (0.03 Å), and the commonest site was right in all 30 layers, though for I on Ni(100) the lowest structure was a rebuilt one, and not the measured overlayer. It overbound H, O, Cl and I on metals by a mean 12% of the bond to the free atom (0.41 eV in 14 cases, against a mark of 8%), and by 28% in the four with a halogen. On those 14, rev-vdW-DF2 erred by 12% and RPBE by 5%. They take the lowest calculated coverage, which can be below the measured one. In r²SCAN+rVV10, eight changes of a work function, ionisation energy or electron affinity were off by a mean 38% (0.51 eV, against a mark of 25%), and 11 of 12 measured signs were right. The largest error was 87% (2.6 eV), for O on diamond, where the search found a rebuilt layer that the real surface needn't have. Against nine measured enthalpies of reactions among main-group gases, the bare electronic energies were off by a mean 2% (0.16 eV) in r²SCAN+rVV10, 8% in RPBE, 5% in rev-vdW-DF2 and 2% in HSE06. Against four of tungsten's fluorides, which also lack spin–orbit coupling, r²SCAN+rVV10 overbound by a mean 7% (0.9 eV). Removal energies haven't been checked against measurements, and aren't etch rates. They can jump by several eV between coverages, with how well the hole heals. Of about 1,600 whose remaining atoms another calculation also reached, a fifth were over 10% lower with the rest in its lowest known form. RPBE's removal energies can be far below the others'. In one test each on Si, TiN and HfO₂, relaxing the slabs in RPBE at its own volume raised them by 1, 5 and 19% (up to 0.65 eV), which closed under a fifth of that difference. A second search, twice as hard and from another seed, ended over 0.05 eV a cell above or below the first in 3 of 78 plain overlayers, and in 33 of 76 rebuilt layers. Those 33 differed by a median 3% of the mean reaction energy (0.04 eV), and four by over 10%. On the same structures and one k-point, VASP differed from our DFT code by a mean 0.7% in both 173 reaction energies (0.01 eV) and 100 removal energies (0.03 eV).", "lowest_structure_in_r²SCAN+rVV10": "The added atoms lie on the surface, and break none of its back bonds.", "reaction_energies_eV (negative is downhill)": [{"reaction": "1/2 S₂(g) → S(surface)", "mean_from_the_starting_surface": {"r²SCAN+rVV10": -3.85, "RPBE": -3.03, "rev-vdW-DF2": -3.56}, "methods_on_its_sign": "they agree", "mean_from_1_to_4_in_the_cell": {"r²SCAN+rVV10": -3.86, "RPBE": -3.03, "rev-vdW-DF2": -3.57}}, {"reaction": "S(g) → S(surface)", "mean_from_the_starting_surface": {"r²SCAN+rVV10": -6.28, "RPBE": -5.37, "rev-vdW-DF2": -6.02}, "methods_on_its_sign": "they agree"}, {"reaction": "H₂S(g) → S(surface) + H₂(g)", "mean_from_the_starting_surface": {"r²SCAN+rVV10": -3.04, "RPBE": -2.26, "rev-vdW-DF2": -2.79}, "methods_on_its_sign": "they agree"}], "taking_off_an_atom": {"about": "The energy to take one atom of the surface into the gas, alone or with ligands from within 5 Å. PET-MAD-S ranked up to 12 unlike atoms that have enough within that reach, mostly with only their own and the nearest others, and DFT relaxed what the easiest of those left behind. That had no further search, so each value is an upper bound on its reaction's energy in this cell. A lone atom was taken from a modified site. Bonds and moves are net changes, since a like atom can drop into the hole. Only these products were tried.", "from_this_surface": [{"leaves_as": "Ir(g)", "its_unpaired_electrons_in_r²SCAN+rVV10": 3, "energy_eV": {"r²SCAN+rVV10": 8.29, "RPBE": 6.99, "rev-vdW-DF2": 8.37}, "methods_on_the_sign": "they agree", "bonds_cut": {"Ir–Ir": 8, "Ir–S": 1}, "atoms_tried": 1, "largest_move_of_the_rest_Å": 0.1}], "from_the_starting_surface": [{"leaves_as": "Ir(g)", "its_unpaired_electrons_in_r²SCAN+rVV10": 3, "energy_eV": {"r²SCAN+rVV10": 8.32, "RPBE": 7.08, "rev-vdW-DF2": 8.44}, "methods_on_the_sign": "they agree", "bonds_cut": {"Ir–Ir": 8}, "atoms_tried": 1, "largest_move_of_the_rest_Å": 0.06}]}, "the_modified_layer": {"about": "All in r²SCAN+rVV10, as means over each group. For the surface's own atoms, two numbers are the values before and after the modification. Bonds are judged by distance. A back bond joins two of the starting surface's atoms, other than H and terminal groups, and counts as broken once it's 25% longer or another atom has gone into it. ICOHP (more negative for a stronger covalent bond, and not a bond energy) and the bond order ICOBI come from our DFT code's own, still provisional projection, and compare only between bonds of the same elements. Bader's charges are left out where their basins are in doubt. Löwdin's depend on the projection, and show only trends.", "added_atoms": [{"atoms": "4 S, bonded to 4 Ir", "height_over_those_Å": 1.41, "Bader_charge_e": -0.33, "Löwdin_charge_e": -0.14, "S–Ir": {"length_Å": 2.39, "ICOHP_eV": -2.72, "ICOBI": 0.42}}], "lowest_and_highest_added_atom_over_the_starting_top_Å": [1.45, 1.45], "mean_distance_to_the_nearest_like_added_atom_Å": {"S": 5.42}, "the_surface's_atoms": [{"atoms": "16 Ir, bonded to 1 S of the added atoms", "rise_Å": 0.04, "Bader_charge_e": [-0.06, 0.04], "change_of_Löwdin_charge_e": 0.07, "back_bonds_an_atom": {"before": 8.0, "kept": 8.0}, "kept_back_bonds": {"to": "Ir", "length_Å": [2.673, 2.689], "ICOHP_eV": [-1.62, -1.5], "ICOBI": [0.297, 0.269]}}], "broken_back_bonds_in_the_cell": 0}, "levels_eV": {"work_function_before_and_after": {"r²SCAN+rVV10": [5.73, 5.36], "RPBE": [5.4, 5.06], "rev-vdW-DF2": [5.8, 5.39]}, "its_change": {"r²SCAN+rVV10": -0.37, "RPBE": -0.34, "rev-vdW-DF2": -0.41}}, "other_structures": {"others_that_r²SCAN+rVV10_relaxed_to_within_0.01_to_0.2_eV_a_cell": 1, "some_with_other_sites_or_bonds (which needn't be the next lowest)": [{"r²SCAN+rVV10_energy_above_this_one_eV_a_cell": 1.92, "added_atoms": "4 S bonded to 4 Ir. Broken bonds of the surface's own: 8. New ones: 4."}]}, "structure": {"about": "Relaxed in r²SCAN+rVV10, in Cartesian Å, and without its 32 deepest atoms.", "cell": [[10.844, 0.0, 0.0], [0.0, 10.844, 0.0], [0.0, 0.0, 27.0]], "added": ["S 5.42 0.00 11.04", "S 10.84 10.84 11.04", "S 5.42 5.42 11.04", "S 10.84 5.42 11.04"], "others": ["Ir 6.78 6.78 9.62", "Ir 6.78 9.48 9.62", "Ir 6.78 1.36 9.62", "Ir 6.78 4.06 9.62", "Ir 9.48 9.48 9.62", "Ir 9.48 4.06 9.62", "Ir 1.36 6.78 9.62", "Ir 1.36 9.48 9.62", "Ir 1.36 1.36 9.62", "Ir 1.36 4.06 9.62", "Ir 4.06 9.48 9.62", "Ir 4.06 4.06 9.62", "Ir 9.48 6.78 9.62", "Ir 9.48 1.36 9.62", "Ir 4.06 6.78 9.62", "Ir 4.06 1.36 9.62", "Ir 2.71 8.13 7.78", "Ir 2.71 2.71 7.78", "Ir 8.13 8.13 7.78", "Ir 8.13 2.71 7.78", "Ir 5.42 8.13 7.77", "Ir 5.42 2.71 7.77", "Ir 8.13 5.42 7.77", "Ir 0.00 8.13 7.77", "Ir 0.00 2.71 7.77", "Ir 2.71 5.42 7.77", "Ir 2.71 10.84 7.77", "Ir 8.13 10.84 7.77", "Ir 5.42 5.42 7.74", "Ir 5.42 0.00 7.74", "Ir 0.00 5.42 7.74", "Ir 0.00 0.00 7.74", "Ir 4.07 4.07 5.83", "Ir 4.07 6.77 5.83", "Ir 4.07 1.35 5.83", "Ir 6.77 6.77 5.83", "Ir 6.77 1.35 5.83", "Ir 9.49 4.07 5.83", "Ir 9.49 6.77 5.83", "Ir 9.49 1.35 5.83", "Ir 1.35 6.77 5.83", "Ir 1.35 1.35 5.83", "Ir 4.07 9.49 5.83", "Ir 6.77 4.07 5.83", "Ir 6.77 9.49 5.83", "Ir 9.49 9.49 5.83", "Ir 1.35 4.07 5.83", "Ir 1.35 9.49 5.83"]}, "run_times": ["r²SCAN+rVV10 relaxation of the starting surface in our DFT code, with other functionals' single points (80 atoms): 6,289 s on 16 vCPUs (Intel Xeon).", "r²SCAN+rVV10 relaxations of a gas in our DFT code, with other functionals' single points, 5 runs (1 to 3 atoms): 29 to 1,211 s each on 8 vCPUs (AMD EPYC).", "relaxations with the treatment undone, on the learned potential PET-MAD-S (1.6): 24 s on 32 vCPUs (AMD EPYC).", "r²SCAN+rVV10 relaxations of the surfaces that products leave behind, in our DFT code, with other functionals' single points, 2 runs (79 to 83 atoms): 1,375 to 3,341 s each on 32 vCPUs (Intel Xeon).", "basin hopping on the learned potentials PET-MAD-XS and PET-MAD-S (1.6), 2 runs (84 atoms): 785 to 826 s each on 16 vCPUs (AMD EPYC, Intel Xeon).", "r²SCAN+rVV10 relaxations of a coverage's candidates in our DFT code, with other functionals' single points (84 atoms): 2,712 s on 32 vCPUs (AMD EPYC).", "relaxations with a learned potential, and not DFT (84 atoms): 1 s on one shared H100."]}